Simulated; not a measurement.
{"formula": "TlMnF3", "space_group": "Pm-3m", "property": "a calculation that gave no result", "of": {"calculation": "magnetocrystalline anisotropy", "settings": {"functional": "r2SCAN", "self-consistent": false}}, "method": {"name": "magnetocrystalline anisotropy, for the crystal as relaxed in r²SCAN+U (U = 1.7 eV on Mn)", "program": "dft"}, "notes": ["The remaining notes are on the crystal's structure and ground state.", "In our tests on five chlorides and bromides, the gap in r²SCAN with a U was up to 1.5 eV too narrow. We have tested no fluoride, whose gap may be several eV too narrow.", "With spin–orbit coupling a gap in r²SCAN+U is usually too narrow, so it needn't be nearer the real one than the gap without.", "r²SCAN+U can choose the wrong magnetic order, or give one to a crystal that really has none."], "structure": {"cell": {"a": 4.242}, "sites": [["Tl", "1a", 0, 0, 0], ["Mn", "1b", 0.5, 0.5, 0.5], ["F", "3c", 0, 0.5, 0.5]], "relaxed_in": "r²SCAN+U (U = 1.7 eV on Mn)", "starting_structure": "a calculated one from the Materials Project"}, "ground_state": {"method": "r²SCAN+U", "program": "dft", "energy_above_hull_meV_per_atom": 0, "magnetic_order": "antiferromagnetic"}, "notes_on_the_results": {"notes": ["It gave no orbital moments. Spin–orbit coupling is added to the collinear state by second variation. In r²SCAN the spin moments within atomic spheres are Mn ±4.23 μB. This calculation leaves out the U, so its moments and gap differ from the ground state's. Without spin–orbit coupling, and on a rough k-mesh, the gap is about 2.7 eV. The crystal and its order are cubic, so to second order in the coupling no direction is favoured. The fourth-order constant that is left isn't calculated. Orbital moments within atomic spheres are all under 0.002 μB. The finest k-mesh has 64 points, with 92 empty bands and a smearing of 0.05 eV."]}, "run_times": {"this_calculation": ["r²SCAN single point with force-theorem magnetic anisotropy (10 atoms, 4×4×4 k-mesh, spin-polarised): 19 s on 4 vCPUs (Intel Xeon)."]}}